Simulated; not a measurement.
{"formula": "Pd3Sb2S2", "space_group": "I2_13", "property": "relaxed structure and formation energy", "method": {"name": "r²SCAN", "program": "dft", "known_error": "On compounds other than oxides and halides in our tests, it missed measured formation enthalpies by 0.06 eV per atom and volumes by 1.6% on average. Its competing phases and elements may have used any of our builds. Put on one zero, their energies agreed within 0.13 meV per atom in nine of ten, but about one magnetic run in fifty ended in another state."}, "notes": ["A learned potential took the relaxation's first steps, and DFT finished it. No distortion of lower symmetry was looked for, except any that an order of spins or orbitals brings, so the crystal may be unstable against one.", "The values with spin–orbit coupling rest on a further run, with no atom moved. All the others leave it out.", "The hull is built from a list of measured and predicted phases of these elements, in the same method. Most of those were relaxed by a learned potential and then loosely by DFT, which in a few left the potential's cell as it was.", "In our tests the cohesive energies of 22 transition metals missed by 0.4 eV per atom on average, and a compound carries its elements' errors in proportion.", "The states at the Fermi level are averaged over about 0.1 eV.", "Our list of phases has no other structure of this formula, so none was compared."], "values": {"formation_energy_eV_per_atom": -0.361, "energy_above_hull_meV_per_atom": 89, "cohesive_energy_eV_per_atom": 3.69, "band_gap_eV": 0.0, "states_at_fermi_level_per_eV_per_atom": 0.23, "unenhanced_sommerfeld_coefficient_mJ_per_K2_per_mol_of_atoms": 0.55, "density_g_per_cm3": 7.43, "volume_Å3_per_atom": 20.03, "magnetic_order": "none", "formation_energy_with_spin_orbit_eV_per_atom": -0.357, "band_gap_with_spin_orbit_eV": 0.0, "states_at_fermi_level_with_spin_orbit_per_eV_per_atom": 0.24, "dimensions_of_bonding": 3, "is_polar": false, "nearest_neighbours_Å": {"Pd–S": 2.34, "Pd–Sb": 2.71}, "neighbours": {"Pd": "2 S at 2.34 Å (177° apart) and 4 Sb (2 at 2.71 and 2 at 3.02 Å)", "Sb": "6 Pd (3 at 2.71 and 3 at 3.02 Å) and 1 S at 3.28 Å [3 more S at 3.51 Å]", "S": "3 Pd at 2.34 Å and 1 Sb at 3.28 Å"}, "shortest_distances_of_other_pairs_Å": {"Pd–Pd": 3.17, "Sb–Sb": 3.94}, "lowest_mixture_of_other_formulas": [{"formula": "PdSbS", "space_group": "P2_13", "share_of_atoms": 0.696, "formation_energy_eV_per_atom": -0.447, "structure_is_from": "the Materials Project"}, {"formula": "Pd8Sb3", "space_group": "R-3c", "share_of_atoms": 0.196, "formation_energy_eV_per_atom": -0.45, "structure_is_from": "the Materials Project"}, {"formula": "PdS", "space_group": "P4_2/m", "share_of_atoms": 0.107, "formation_energy_eV_per_atom": -0.467, "structure_is_from": "the Materials Project"}], "energy_above_that_mixture_meV_per_atom": 89}, "structure": {"cell": {"a": 8.246}, "sites": [["Pd", "12b", 0.2899, 0, 0.25], ["Sb", "8a", 0.0116, 0.0116, 0.0116], ["S", "8a", 0.2819, 0.2819, 0.2819]], "relaxed_in": "r²SCAN", "before_relaxation": {"source": "a guess, made by putting other elements into another crystal's structure, and relaxing or resizing it with learned potentials", "space_group": "I2_13", "cell": {"a": 8.23}, "sites": [["Pd", "12b", 0.2881, 0, 0.25], ["Sb", "8a", 0.017, 0.017, 0.017], ["S", "8a", 0.2848, 0.2848, 0.2848]]}}, "notes_on_the_results": {"notes": ["The formation energy is relative to fcc Pd (ferromagnetic in r²SCAN, unlike the real metal; the moments lower that metal by about 10 meV per Pd atom), rhombohedral Sb and orthorhombic S₈.", "The relaxed crystal is itself among the listed phases, one built by analogy with a form of Pd₃Bi₂S₂.", "No lower state came from starting with parallel spins.", "Its electrons could fill whole bands, but these overlap the next by at least 1.45 eV."]}, "run_times": {"relaxation_and_ground_state": ["The learned potential PET-MAD, first guess at the structure, which DFT may not use (14 atoms): 9 s on 4 vCPUs (AMD EPYC).", "r²SCAN single point, 5 runs (14 atoms): from 10 s (5×5×5 k-mesh, light settings) to 22 s (7×7×7 k-mesh) on 4 vCPUs, summing to 84 s.", "r²SCAN relaxation (14 atoms, 6×6×6 k-mesh, 6 steps): 10 s on 16 vCPUs (AMD EPYC).", "r²SCAN single point with band energies (14 atoms, 6×6×6 k-mesh, bands at 59 k-points): 12 s on 16 vCPUs (AMD EPYC).", "r²SCAN single point with density of states (14 atoms, 4×4×4 k-mesh, 8×8×8 k-mesh for the density of states): 22 s on 4 vCPUs (Intel Xeon).", "r²SCAN+SOC single point with density of states (14 atoms, 4×4×4 k-mesh, 8×8×8 k-mesh for the density of states): 19 s on 16 vCPUs (AMD EPYC).", "Together these used 19 vCPU-minutes."]}}